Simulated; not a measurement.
{"material": "amorphous SiO₂/largely crystalline HfO₂ with an oxide layer of 50% Dy and 50% Ti", "family": "dipole layers between amorphous silica and largely crystalline hafnia", "design": {"dopant": "Dy", "codopant": "Ti", "share": 50}, "added_cations_1e14_per_cm2": {"Dy": 3.63, "Ti": 3.63}, "method": "Learned potentials made this structure. NEP89 quenched the two films, and PET-MAD relaxed them, and then, with every mass set to 25 u, melted the middle of the stack at 5000 K, held it at 3200 K for 4.5 ps, cooled it to 1400 K in 9 ps and then to 100 K, and relaxed it. r²SCAN in our DFT code at 500 eV (PAW, Γ point, dipole correction) then relaxed it for up to 12 steps, towards 0.12 eV/Å. Atoms tagged 0 stayed where the potentials put them, and those tagged 2 moved as one body. The undoped stacks' and crystalline oxides' values were calculated beforehand in our DFT code, with the same PAW files. A threshold shift is the vacuum step of a blank, which is the same stack with a layer of HfO₂, less this stack's. The learned potential is poor for open 4f shells, so it melted Y in place of Dy, and only the DFT relaxation tells the two apart. There Dy is trivalent, with its 4f electrons held in the core, so their levels are left out of the gap.", "check_against_measurements": "This method missed its check: for six elements, differences between mean shifts were 0.32 V off, where 0.25 was allowed and predicting no change gives 0.44. That supports a large change's direction, and not its size. The other quantities are unchecked. Measured with Dy alone, in other stacks: about −0.25 V from a 1 nm cap, of which an unknown share reached the interface (Van Elshocht et al., Journal of Vacuum Science and Technology B 27, 209, 2009). Measured with Ti alone, in other stacks: about +0.25 V for 1 nm of its oxide (Maeng et al., Applied Physics Letters 96, 082905, 2010).", "limits": "There is no silicon channel, gate metal or fixed charge, and the layer was put at the interface by hand. The potentials have no explicit long-range electrostatics. PET-MAD's energies favour large dipoles more than r²SCAN's do, so it probably exaggerates differences between layers. The slab's free faces can set its gap. The melt's height is fixed by an assumed volume for each oxide, which the added thickness mostly repeats.", "note": "This is one small glass. Its step scatters from glass to glass by 0.6 to 1.2 V, depending on the layer, so only the mean of many is a prediction. A state's shares are as our DFT code divides it among the atoms, and another division would give other shares.", "caution": "Some of these results are doubtful; see the notes after them.", "zero_of_the_shifts": "The blank only adds HfO₂ to HfO₂, which should shift nothing, yet its vacuum step lies 0.26 ± 0.05 V from that of the stack with no layer, for an unknown cause. So the zero of these shifts is unsure by about that much, and those from the blank were mostly more negative than the measured ones. This layer's mean shift is negative from the blank and positive from the stack with no layer, so the calculation doesn't show which way it moves a threshold.", "threshold_shift_of_all_cells_V": {"mean": -0.219, "standard_error": 0.068, "cells": 127, "mean_from_the_stack_with_no_layer": 0.053}, "r2SCAN": {"vacuum_step_hafnia_less_silica_eV": -0.115, "slab_gap_eV": 2.96, "highest_filled_state_shares": {"O": 0.95, "Si": 0.0, "Hf": 0.04, "Ti": 0.01, "Dy": 0.0}, "lowest_empty_state_shares": {"O": 0.19, "Si": 0.0, "Hf": 0.02, "Ti": 0.79, "Dy": 0.0}, "threshold_shift_V": -1.508, "largest_force_left_eV_per_angstrom": 0.084, "dopants": {"Dy": {"effective_coordination_number": 5.4, "oxygen_bond_angstrom": 2.259, "share_of_its_oxygens_on_Si": 0.33, "share_of_its_oxygens_on_Hf": 0.67}, "Ti": {"effective_coordination_number": 4.25, "oxygen_bond_angstrom": 1.86, "share_of_its_oxygens_on_Si": 0.31, "share_of_its_oxygens_on_Hf": 0.5}}, "Si_O_Si_bridges": 41, "oxygens_on_one_Si": 14, "O_O_bonds": 0}, "structure_from_the_learned_potentials": {"cell_angstrom": [10.5, 10.5, 29.0], "elements": "O Si O Si O O O Si Si Si Si O O O O O O O Si O O O O O O O O Si Si O O O Si Si Si Si O O O O O Si O Si Si O O Si O O O Si Si Si O O Si O O O O O O O O O O Si Si O O Si O O O O Hf O Hf O Hf O O O O O O O Hf O O O O Hf O Hf Hf Hf Hf Hf O O O O O O O O Hf Hf O O O O O O O O Hf Hf O O Hf O Hf O O Hf O Hf O Hf O O Hf O Hf O Hf Hf O Hf O O O Ti O O Ti Dy O Dy O O Ti O Ti O Dy O O Dy O O O O", "tags": "1110001101110111100011001101110100101100111100011110000000010000010000011221121111111212211212212211222212111121112221121222222221121121221211221111111111111111111111", "positions_angstrom": [[4.833, 3.424, 15.67], [2.977, 1.64, 12.106], [7.155, 2.419, 10.246], [8.991, 2.382, 6.332], [5.299, 9.043, 7.231], [9.316, 6.219, 5.246], [3.611, 3.056, 11.781], [1.157, 0.694, 14.283], [4.609, 7.704, 7.814], [1.469, 8.438, 13.318], [5.627, 0.25, 13.031], [1.752, 1.738, 13.172], [9.418, 9.768, 7.594], [8.544, 1.571, 12.74], [6.927, 5.69, 9.73], [2.939, 8.288, 13.978], [4.235, 5.14, 9.684], [3.86, 3.095, 8.119], [1.38, 1.75, 6.691], [6.755, 5.609, 5.239], [0.685, 9.838, 13.512], [4.897, 7.615, 9.394], [10.026, 8.776, 5.245], [5.055, 3.831, 5.98], [6.51, 0.354, 11.68], [8.674, 0.661, 10.044], [8.08, 2.36, 7.686], [5.435, 6.239, 10.097], [0.74, 5.396, 10.109], [1.564, 6.768, 9.77], [10.437, 7.407, 7.444], [5.525, 9.228, 13.452], [5.292, 5.45, 5.912], [2.692, 6.386, 6.263], [2.432, 0.465, 9.235], [8.342, 5.941, 8.872], [5.026, 6.431, 11.646], [9.696, 5.415, 9.63], [0.071, 2.704, 6.604], [8.96, 0.892, 5.628], [1.806, 4.255, 9.594], [1.948, 2.498, 18.676], [0.835, 5.138, 11.718], [1.254, 8.326, 10.202], [9.948, 10.167, 6.095], [8.339, 5.241, 7.431], [8.464, 3.611, 5.413], [7.652, 1.454, 8.982], [10.31, 1.372, 14.926], [1.822, 9.455, 9.213], [4.11, 0.728, 12.794], [4.161, 2.634, 6.597], [5.199, 0.071, 7.746], [8.218, 5.172, 5.812], [0.951, 0.298, 6.093], [2.693, 2.35, 5.926], [10.4, 7.28, 5.813], [2.547, 5.174, 7.356], [3.906, 0.121, 8.724], [10.166, 8.494, 9.952], [8.208, 7.57, 8.713], [5.4, 6.366, 7.279], [3.919, 6.022, 5.229], [6.625, 0.3, 8.454], [1.715, 1.569, 8.254], [2.388, 0.982, 10.743], [4.995, 1.237, 6.62], [9.597, 8.398, 8.443], [3.162, 4.442, 8.684], [3.12, 7.67, 7.157], [1.366, 6.71, 5.411], [7.796, 1.289, 11.338], [0.172, 7.675, 18.06], [1.845, 9.779, 23.767], [1.846, 6.281, 23.771], [7.723, 4.28, 17.913], [1.52, 6.162, 18.348], [1.844, 2.779, 23.767], [6.707, 9.853, 17.386], [0.507, 7.166, 13.65], [5.212, 1.199, 19.452], [5.502, 6.363, 20.071], [9.198, 4.899, 14.372], [8.263, 8.631, 18.209], [1.25, 4.376, 14.473], [4.25, 4.532, 21.758], [1.099, 8.759, 15.934], [9.5, 4.537, 21.756], [2.996, 8.03, 23.343], [5.064, 9.797, 20.12], [10.307, 9.724, 20.169], [9.504, 8.029, 21.758], [8.052, 10.158, 15.798], [2.993, 1.03, 23.34], [6.771, 1.032, 21.954], [3.126, 8.861, 16.083], [0.41, 9.779, 22.238], [5.661, 6.281, 22.242], [4.302, 7.999, 19.509], [9.505, 7.882, 19.678], [9.497, 1.036, 21.755], [1.525, 4.532, 21.953], [9.536, 9.783, 23.706], [9.534, 2.784, 23.707], [8.207, 6.279, 19.639], [9.538, 6.281, 23.713], [8.028, 2.649, 15.755], [3.001, 6.355, 19.724], [9.817, 9.025, 16.698], [9.215, 4.544, 19.497], [6.775, 4.533, 21.952], [3.95, 5.571, 13.877], [5.104, 4.95, 17.813], [4.715, 10.161, 16.656], [4.246, 1.031, 21.757], [7.097, 6.281, 23.77], [4.287, 9.782, 23.715], [5.729, 8.209, 18.076], [4.289, 4.729, 19.655], [8.242, 1.032, 23.339], [2.951, 8.2, 17.984], [4.287, 6.279, 23.711], [8.246, 8.03, 23.342], [1.53, 8.031, 21.951], [2.993, 4.529, 23.341], [7.094, 2.783, 23.768], [6.777, 8.03, 21.953], [5.657, 2.782, 22.241], [7.096, 9.78, 23.768], [9.373, 0.928, 19.458], [0.669, 2.16, 19.614], [5.658, 9.78, 22.242], [0.229, 6.185, 20.124], [9.91, 0.279, 17.668], [0.408, 2.782, 22.238], [4.658, 7.38, 15.633], [8.244, 4.532, 23.341], [1.522, 1.03, 21.951], [4.212, 5.349, 15.883], [0.41, 6.282, 22.242], [10.493, 4.695, 17.918], [5.01, 7.379, 13.585], [4.252, 8.037, 21.76], [4.284, 2.781, 23.71], [5.424, 3.006, 20.15], [8.178, 1.21, 14.633], [6.57, 5.32, 15.806], [2.425, 0.345, 15.278], [7.878, 6.152, 14.847], [3.227, 5.012, 11.97], [2.487, 3.985, 19.084], [6.964, 6.453, 17.892], [6.95, 6.898, 13.56], [1.686, 2.501, 17.062], [0.239, 5.374, 13.52], [8.518, 7.311, 16.041], [6.56, 3.463, 16.767], [5.781, 1.958, 17.565], [3.785, 1.676, 16.383], [8.621, 2.728, 19.82], [7.197, 0.444, 18.982], [10.423, 3.401, 16.046], [2.469, 5.664, 16.684], [1.783, 8.393, 11.702], [3.309, 1.508, 18.724], [6.377, 1.09, 14.215]]}, "structure_after_r2SCAN": {"cell_angstrom": [10.5, 10.5, 29.0], "elements": "O Si O Si O O O Si Si Si Si O O O O O O O Si O O O O O O O O Si Si O O O Si Si Si Si O O O O O Si O Si Si O O Si O O O Si Si Si O O Si O O O O O O O O O O Si Si O O Si O O O O Hf O Hf O Hf O O O O O O O Hf O O O O Hf O Hf Hf Hf Hf Hf O O O O O O O O Hf Hf O O O O O O O O Hf Hf O O Hf O Hf O O Hf O Hf O Hf O O Hf O Hf O Hf Hf O Hf O O O Ti O O Ti Dy O Dy O O Ti O Ti O Dy O O Dy O O O O", "tags": "1110001101110111100011001101110100101100111100011110000000010000010000011221121111111212211212212211222212111121112221121222222221121121221211221111111111111111111111", "positions_angstrom": [[4.877, 3.472, 15.648], [3.028, 1.679, 12.075], [7.141, 2.405, 10.247], [8.991, 2.382, 6.332], [5.299, 9.043, 7.231], [9.316, 6.219, 5.246], [3.622, 3.109, 11.735], [1.216, 0.722, 14.245], [4.609, 7.704, 7.814], [1.52, 8.452, 13.302], [5.684, 0.271, 13.025], [1.814, 1.775, 13.148], [9.418, 9.768, 7.594], [8.594, 1.638, 12.71], [6.926, 5.686, 9.722], [2.993, 8.299, 13.944], [4.228, 5.158, 9.674], [3.86, 3.095, 8.119], [1.38, 1.75, 6.691], [6.755, 5.609, 5.239], [0.762, 9.873, 13.444], [4.901, 7.62, 9.39], [10.026, 8.776, 5.245], [5.055, 3.831, 5.98], [6.605, 0.307, 11.692], [8.705, 0.688, 10.02], [8.08, 2.36, 7.686], [5.437, 6.243, 10.093], [0.746, 5.394, 10.094], [1.56, 6.766, 9.729], [10.437, 7.407, 7.444], [5.543, 9.262, 13.487], [5.292, 5.45, 5.912], [2.692, 6.386, 6.263], [2.435, 0.468, 9.238], [8.342, 5.941, 8.872], [5.039, 6.449, 11.639], [9.695, 5.414, 9.628], [0.071, 2.704, 6.604], [8.96, 0.892, 5.628], [1.792, 4.246, 9.564], [2.008, 2.558, 18.614], [0.856, 5.164, 11.701], [1.263, 8.32, 10.191], [9.948, 10.167, 6.095], [8.339, 5.241, 7.431], [8.464, 3.611, 5.413], [7.65, 1.456, 8.984], [10.37, 1.397, 14.89], [1.819, 9.461, 9.207], [4.19, 0.777, 12.721], [4.161, 2.634, 6.597], [5.199, 0.071, 7.746], [8.218, 5.172, 5.812], [0.951, 0.298, 6.093], [2.693, 2.35, 5.926], [10.4, 7.28, 5.813], [2.547, 5.174, 7.356], [3.906, 0.121, 8.724], [10.173, 8.491, 9.946], [8.208, 7.57, 8.713], [5.4, 6.366, 7.279], [3.919, 6.022, 5.229], [6.625, 0.3, 8.454], [1.715, 1.569, 8.254], [2.41, 1.001, 10.734], [4.995, 1.237, 6.62], [9.597, 8.398, 8.443], [3.162, 4.442, 8.684], [3.12, 7.67, 7.157], [1.366, 6.71, 5.411], [7.841, 1.298, 11.331], [0.207, 7.757, 18.02], [1.853, 9.854, 23.73], [1.854, 6.356, 23.734], [7.759, 4.331, 17.886], [1.546, 6.237, 18.315], [1.852, 2.853, 23.73], [6.754, 9.902, 17.351], [0.554, 7.183, 13.635], [5.269, 1.271, 19.421], [5.528, 6.43, 20.019], [9.25, 4.923, 14.385], [8.288, 8.683, 18.156], [1.307, 4.388, 14.439], [4.258, 4.606, 21.721], [1.139, 8.807, 15.868], [9.508, 4.611, 21.72], [3.004, 8.104, 23.306], [5.099, 9.873, 20.081], [10.337, 9.787, 20.126], [9.512, 8.103, 21.721], [8.1, 10.211, 15.751], [3.001, 1.104, 23.303], [6.779, 1.106, 21.917], [3.178, 8.893, 16.05], [0.418, 9.854, 22.201], [5.669, 6.355, 22.205], [4.329, 8.078, 19.476], [9.527, 7.952, 19.634], [9.505, 1.11, 21.718], [1.533, 4.606, 21.916], [9.545, 9.858, 23.669], [9.543, 2.858, 23.67], [8.236, 6.351, 19.59], [9.546, 6.355, 23.676], [8.093, 2.69, 15.728], [3.035, 6.422, 19.67], [9.868, 9.087, 16.651], [9.25, 4.619, 19.451], [6.783, 4.607, 21.915], [4.009, 5.591, 13.865], [5.142, 4.991, 17.779], [4.766, 10.204, 16.611], [4.255, 1.105, 21.72], [7.106, 6.355, 23.734], [4.296, 9.856, 23.678], [5.754, 8.278, 18.054], [4.312, 4.794, 19.629], [8.25, 1.106, 23.302], [2.981, 8.285, 17.95], [4.296, 6.353, 23.674], [8.255, 8.105, 23.305], [1.538, 8.105, 21.914], [3.001, 4.603, 23.304], [7.102, 2.857, 23.732], [6.786, 8.104, 21.916], [5.665, 2.857, 22.204], [7.104, 9.854, 23.731], [9.431, 0.991, 19.415], [0.734, 2.189, 19.539], [5.666, 9.854, 22.205], [0.253, 6.258, 20.078], [9.952, 0.339, 17.617], [0.416, 2.856, 22.201], [4.718, 7.404, 15.621], [8.253, 4.606, 23.304], [1.53, 1.105, 21.914], [4.235, 5.392, 15.879], [0.418, 6.356, 22.205], [10.53, 4.751, 17.868], [5.087, 7.393, 13.582], [4.26, 8.111, 21.723], [4.292, 2.855, 23.673], [5.448, 3.078, 20.112], [8.229, 1.259, 14.611], [6.617, 5.368, 15.778], [2.484, 0.377, 15.234], [7.926, 6.19, 14.834], [3.23, 5.064, 11.991], [2.523, 4.047, 19.04], [6.968, 6.511, 17.872], [7.022, 6.928, 13.517], [1.76, 2.567, 16.996], [0.271, 5.393, 13.518], [8.565, 7.365, 16.002], [6.599, 3.512, 16.74], [5.834, 2.004, 17.524], [3.839, 1.712, 16.351], [8.704, 2.795, 19.781], [7.251, 0.499, 18.937], [10.469, 3.436, 16.027], [2.487, 5.747, 16.64], [1.818, 8.36, 11.678], [3.371, 1.583, 18.663], [6.422, 1.141, 14.191]]}, "notes_on_the_results": {"known_limit": "Where our DFT code holds a lanthanide's 4f shell in the core, it uses pslibrary's PAW files with an added f projector. That projector was set by agreement with VASP, so a repeat in VASP isn't wholly independent. "}, "run_times": ["melt and quench of 2 cells with the learned potential PET-MAD, 64 runs (166 atoms): 2,446 to 5,198 s each on 4 vCPUs (AMD EPYC, Intel Xeon).", "r²SCAN relaxation in our DFT code, 127 runs (166 atoms): 114 to 1,018 s each on 16 vCPUs (AMD EPYC, Intel Xeon).", "HSE06 single point in our DFT code, 4 runs (166 atoms): 541 to 1,932 s each on 16 vCPUs (AMD EPYC, Intel Xeon)."]}